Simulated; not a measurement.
{"formula": "CaPdSi2", "space_group": "Immm", "property": "Bader charges", "method": {"name": "r²SCAN, with Bader's analysis of the density", "program": "our DFT code", "known_error": "In our tests on over 100 crystals, our DFT code's and VASP's mean charges of an element differed by 0.01 e in the median, and by about 0.3 e at most, in perchlorates, where our DFT code's match a calculation with all the electrons."}, "notes": ["Sites are numbered by element in the order of the structure's list, and are given only where an element's atoms differ by 0.05 e or more.", "A Bader charge is not an oxidation state: in a salt it's usually smaller, and in an alloy it also counts how the atoms share the space.", "Our own script averages the atoms' charges, and gives any maximum of the density on a bond between two like atoms of a non-metal or metalloid to those atoms.", "Electrons between the atoms, as in an electride, count as an atom's unless the density has a maximum there."], "caution": "The crystal's structure or ground state is in some doubt; see the notes after the results.", "values": {"mean_charges_e": {"Ca": 1.38, "Pd": -1.14, "Si": -0.12}, "charges_of_unlike_sites_e": {"Ca1": 1.42, "Ca2": 1.34, "Si1": -0.02, "Si2": -0.54, "Si3": 0.04}, "mean_basin_volumes_Å3": {"Ca": 13.0, "Pd": 21.6, "Si": 19.3}}, "structure": {"cell": {"a": 4.334, "b": 8.677, "c": 15.575}, "sites": [["Ca", "4g", 0, 0.244, 0], ["Ca", "4i", 0, 0, 0.2025], ["Pd", "8l", 0, 0.2494, 0.3496], ["Si", "4i", 0, 0, 0.4209], ["Si", "4j", 0.5, 0, 0.0733], ["Si", "8l", 0, 0.3574, 0.1916]], "relaxed_in": "r²SCAN", "starting_structure": "a guess, made by putting other elements into a known structure and scaling its cell"}, "ground_state": {"method": "r²SCAN", "program": "our DFT code", "energy_above_hull_meV_per_atom": 84, "magnetic_order": "none"}, "notes_on_the_results": {"notes": ["The remaining notes are on the crystal's structure and ground state.", "Another structure of this formula, one from OQMD in space group Cmcm, lies 41 meV per atom below the crystal."]}, "run_times": {"this_property": ["Our DFT code, r²SCAN single point with Bader charges (16 atoms, 288 k-points): 9 s on 16 vCPUs (AMD EPYC)."]}}